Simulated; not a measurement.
{"formula": "Y5Ni2Bi", "space_group": "I4/mcm", "property": "electric field gradients and quadrupole couplings", "method": {"name": "r²SCAN", "program": "our DFT code", "known_error": "In our tests on 74 crystals, 83 quadrupole couplings of various elements lay typically 10% from the measured ones, and within 25% four times in five, though small ones can be far off."}, "notes": ["The gradients are for atoms at rest. Vzz is the tensor's principal value of largest size. A coupling is the size of eQVzz/h, for the isotope's tabulated quadrupole moment Q (Stone, IAEA, INDC(NDS)-0833, 2021, and for Bi arXiv:2503.19488). A site's number counts its element's sites in the structure's order. The gradients are calculated with harder PAW data than usual, which can change the gradients at elements other than Bi by about a tenth.", "Spin–orbit coupling is left out, which can move the gradients at and beside Bi. In our tests it moved some heavy elements' by next to nothing, and Bi's in Bi₂Se₃ by over half.", "The gradient at Ni is less sure than the known error says. In our repeats of gradients over 0.3 × 10²¹ V/m² that passed our other checks, our DFT code's and VASP's sizes differed by over a quarter at 17 of 48 sites of Ni and 12 of 44 of Ir, against 4% of all others."], "caution": "Some of these results are doubtful; see the notes after them.", "structure": {"cell": {"a": 7.719, "c": 13.444}, "sites": [["Y", "4c", 0, 0, 0], ["Y", "16l", 0.1554, 0.6554, 0.1343], ["Ni", "8h", 0.3681, 0.8681, 0], ["Bi", "4a", 0, 0, 0.25]], "relaxed_in": "r²SCAN", "starting_structure": "a calculated one from the Materials Project"}, "values": {"sites": {"Y1": {"Vzz_1e21_V_per_m2": 6.3, "asymmetry": 0.0}, "Y2": {"Vzz_1e21_V_per_m2": 2.3, "asymmetry": 0.73}, "Ni": {"Vzz_1e21_V_per_m2": 2.8, "asymmetry": 0.89, "isotope": "61Ni", "quadrupole_coupling_size_MHz": 11.0, "highest_NQR_line_MHz": 6.16}, "Bi": {"Vzz_1e21_V_per_m2": 1.38, "asymmetry": 0.0, "Vzz_axis": "along c (towards a neighbouring Y)", "isotope": "209Bi", "quadrupole_coupling_size_MHz": 14.1, "highest_NQR_line_MHz": 2.34}}}, "ground_state": {"method": "r²SCAN", "program": "our DFT code", "energy_above_hull_meV_per_atom": 24, "magnetic_order": "none"}, "notes_on_the_results": {"notes": ["By Löwdin's projections, Bi's p orbital along the axis of Vzz holds 1.29 electrons, and the two across it 1.32 each on average. These counts move charge from anions to cations, so they compare only between sites with like neighbours, and to about 0.03 electron. In our tests an imbalance of under 0.2 electron followed the gradient poorly.", "At Y1, Y2 and Ni, a coarser mesh of k-points may change the gradient by up to a quarter, or by 0.04 × 10²¹ V/m² where it is small.", "Where the asymmetry is near 1, Vzz's sign and axis say little."]}, "run_times": {"this_property": ["Our DFT code, r²SCAN single point with electric field gradients (16 atoms, 600 k-points, 800 eV cutoff): 38 s on 16 vCPUs (AMD EPYC).", "Our DFT code, r²SCAN single point with electric field gradients (16 atoms, 245 k-points, 800 eV cutoff): 68 s on 4 vCPUs (AMD EPYC).", "Our DFT code, r²SCAN single point (16 atoms, 245 k-points): 34 s on 4 vCPUs (AMD EPYC).", "Together these used 17 vCPU-minutes."]}}